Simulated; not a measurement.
{"formula": "Ba2NdRuO6", "space_group": "C2/m", "property": "lattice thermal conductivity", "of": {"temperature_K": 600}, "method": {"name": "the phonons' Boltzmann equation with three-phonon, four-phonon and isotope scattering but none by spins, and wave-like tunnelling between branches, on forces from r²SCAN", "program": "Our DFT code, phono3py 4.13 and FourPhonon 1.3, with our own scripts for the force constants", "known_error": "In our tests near 300 K, some in PBEsol, crystals that were too anharmonic for this method or had imaginary modes came out at 0.3 to 4 times the measured value."}, "notes": ["The crystal is taken as perfectly ordered, and any mixing of its elements on one kind of site, as in a solid solution, would usually lower the conductivity, and greatly if their masses differ widely.", "An element's sites are numbered in the order in which the structure lists them.", "Wavevectors q are in the reciprocal axes of the conventional cell.", "Our tests of these vibrations against measurement had no crystal with a partly filled 4f shell in the core.", "The remaining notes are on the crystal's structure and ground state.", "Nd is calculated as trivalent, with its 4f electrons held in the core, so their moment and levels are left out. Its PAW file is pslibrary's, regenerated with an added f projector that was set by agreement with VASP.", "r²SCAN can choose the wrong magnetic order, or give one to a crystal that really has none."], "caution": "Some of these results are doubtful; see the notes after them.", "structure": {"cell": {"a": 10.4, "b": 5.999, "c": 6.043, "beta": 125.31}, "sites": [["Ba", "4i", 0.2487, 0, 0.7468], ["Nd", "2a", 0, 0, 0], ["Ru", "2d", 0, 0.5, 0.5], ["O", "4i", 0.2716, 0, 0.228], ["O", "8j", 0.0227, 0.2699, 0.2951]], "relaxed_in": "r²SCAN", "starting_structure": "a calculated one from the Materials Project"}, "values": {"conductivity_W_per_m_K": null}, "ground_state": {"method": "r²SCAN", "program": "our DFT code", "energy_above_hull_meV_per_atom": 0, "magnetic_order_without_4f_moments": "antiferromagnetic"}, "notes_on_the_results": {"notes": ["The conductivity isn't settled, since at 600 K the calculated widths of its phonons are on average 8.2% of their frequencies, and we trust this perturbation theory only up to 8%. The fitted force constants give no imaginary phonon.", "The solution itself came to 1.24 W/(m K), as a mean over directions. That and the figures below may be far off, and count as no values. In our tests, crystals that were too anharmonic mostly came out at 0.4 to 0.9 times their measured conductivities, but CuI at 4 times. The force constants were fitted to the forces in 70 randomly displaced supercells, with Born charges found by perturbation theory in our DFT code with PBEsol+U, on the crystal as relaxed in that, with a U of 3.5 eV on Ru.", "By direction, the solution came to 1.24 W/(m K) along a, 1.19 along b and 1.31 along c.", "The forces are those of the antiferromagnetic state that was calculated, at 0 K. Its spins then have less symmetry than the crystal, so the fit averages the force constants over their domains, and misses the harmonic forces by 0.7%. Heat that the spins carry is left out, and so is their scattering of phonons. That scattering would lower the lattice's part, above all where the spins are disordered. In our test at 300 K, MnF₂, MnO and MnTe, and NiO and Fe₂O₃ with a U, came out at 0.7 to 1.4 times their measured conductivities, but Cr₂O₃ at 3.4 times.", "The heat capacity is 2.56 MJ/(m³ K). In displacements as large as classical thermal motion's, the cubic forces are 22% of the harmonic ones. The strongest bonds set that figure, which says little of a loosely held atom. Over all the modes, most of which carry little heat, the phonons' widths are on average 8.2% of their frequencies. Four-phonon collisions make 30% of the scattering of those that carry the heat.", "Half of the heat is carried by phonons below 114 cm⁻¹, and nine tenths below 348, in a spectrum that reaches 756 and whose widest gap runs from 412 to 510. Half is carried by free paths of over 1.0 nm, in modes that hold 7.4% of the heat capacity. Half is carried by phonons that are faster than 2.1 km/s, and half by those that live longer than 0.57 ps. These medians follow whichever modes still carry the heat, so more scattering can raise them.", "By frequency, in steps of 50 cm⁻¹ from zero, the shares of the heat are 28, 19, 23, 11, 3, 2, 4, 5 and 1%, with 5% above 450. By branch, counted from the lowest at each wavevector, the first 6 carry 13, 18, 10, 3, 2 and 2%, and the other 24 together 54%.", "These are the 8 modes with the largest shares of the heat on this mesh of 990 wavevectors, each with its number of equivalent wavevectors, its frequency, speed and lifetime, and their joint share: branch 3 at q = (0, 0, 1/9), ×2, 41 cm⁻¹, 5.2 km/s, 4.4 ps, 1.8%; branch 3 at q = (1/5, 0, −1/9), ×2, 39 cm⁻¹, 5.3 km/s, 4.2 ps, 1.7%; branch 2 at q = (0, 0, 1/9), ×2, 25 cm⁻¹, 3.4 km/s, 8.9 ps, 1.6%; branch 2 at q = (0, 1/11, 1/9), ×4, 28 cm⁻¹, 3.4 km/s, 4.7 ps, 1.3%; branch 2 at q = (1/5, 0, 0), ×2, 21 cm⁻¹, 2.6 km/s, 10 ps, 1.1%; branch 2 at q = (1/5, 0, −1/9), ×2, 23 cm⁻¹, 3.4 km/s, 6.2 ps, 1.1%; branch 2 at q = (1/5, 1/11, −1/9), ×4, 27 cm⁻¹, 3.5 km/s, 3.5 ps, 1.0%; branch 3 at q = (0, 1/11, 0), ×2, 29 cm⁻¹, 5.6 km/s, 3.2 ps, 1.0%. The modes nearest Γ also stand for the longer waves that the mesh misses, so their shares, and those of the lowest frequencies, depend on the mesh. The four-phonon rates are sampled at random, so the lifetime and share of a mode that is scattered mostly that way can be far off.", "It would be 32% higher without four-phonon scattering, the same with one isotope of each element, and 1% lower by relaxation times, which treat every collision as resisting the flow. Tunnelling between modes gives 40% of it, or 0.50 W/(m K), which is left out of the shares of the heat above. Our own correction for the longest sound waves, which phono3py's mesh samples poorly, gives 5% of the conductivity. In grains of 100 nm, whose walls scatter every phonon, it is 1.21 W/(m K), or 98% as much. That includes 0.50 W/(m K) of tunnelling, which was calculated again with the walls' scattering added to the modes' widths. Of the heat in those grains, tunnelling aside, half is carried below 117 cm⁻¹ and nine tenths below 351, and the lowest three branches carry 38%. With tunnelling, the conductivity within such a grain is 1.20 W/(m K) along a, 1.17 along b and 1.27 along c. Tunnelling isn't calculated again for the mean values without four-phonon scattering and with one isotope of each element, but is held at 0.50 W/(m K).", "By the fitted force constants, the lowest optical mode at Γ is 48 cm⁻¹, with 100% of its kinetic energy on O (93% on O2); and the lowest mode of the waves that double the cell, at the zone-boundary point q = (1, 0, 0), is 51 cm⁻¹, moving the atoms mostly along b, with 64% of its kinetic energy on Ba and 36% on O (36% on O2). A mode can be low because its atoms are heavy, so these shares needn't show which atom is held most loosely.", "At 600 K its phonons are strongly damped. Heat then also shifts their frequencies, which is left out, and can change the value by a third or more. The 4f levels of Nd, which scatter phonons and hold heat in a real crystal, are left out.", "A separate calculation of its harmonic spectrum, by frozen waves, found no imaginary mode at its own wavevectors.", "The remaining notes are on the crystal's structure and ground state.", "Without a U, the gap in r²SCAN of a compound with moments on an open d shell can be several times too narrow.", "The ground state leaves out spin–orbit coupling, which is strong on Ru, and can change or remove the moments, and with them the order and any gap."]}, "run_times": {"this_property": ["Drawing of randomly displaced supercells: 3 s on 4 vCPUs (AMD EPYC).", "Our DFT code, r²SCAN single point, 74 runs (spin-polarised): from 19 s (80 atoms, 4 k-points) to 79 s (100 atoms, 12 k-points) on 16 vCPUs (AMD EPYC), summing to 45 min.", "Our DFT code, PBEsol+U single point (20 atoms, 36 k-points, spin-polarised): 35 s on 4 vCPUs (AMD EPYC).", "Our DFT code, PBEsol+U single point (20 atoms, 140 k-points, spin-polarised): 41 s on 16 vCPUs (AMD EPYC).", "Our DFT code, PBEsol+U relaxation (20 atoms, 36 k-points, spin-polarised, 10 steps): 72 s on 16 vCPUs (AMD EPYC).", "Our DFT code, PBEsol+U single point with band energies, 2 runs (20 atoms, 140 k-points, spin-polarised): 24 s (bands at 30 k-points) and 51 s (bands at 131 k-points) on 16 vCPUs (AMD EPYC).", "Our DFT code, PBEsol+U DFPT permittivity and Born charges with their ground state (20 atoms, 72 k-points, 480-point k-mesh for the field's response in a reduced basis, spin-polarised): 8.4 min on 32 vCPUs (Intel Xeon).", "phono3py and FourPhonon, phonon Boltzmann transport with three-phonon scattering and randomly sampled four-phonon processes, after a fit of force constants to given forces (10 atoms, 990 three-phonon q-points): 4.9 min on 16 vCPUs (AMD EPYC).", "Together these used 19 vCPU-hours."]}}